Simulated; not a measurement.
{"formula": "YMn2BC", "space_group": "Cm", "property": "plasma frequency and Fermi velocity", "method": {"name": "r²SCAN", "program": "The DFT code and BoltzTraP2 26.3.1", "known_error": "In our tests on 28 metals, its plasma frequencies missed the measured ones by 13% in the median and were mostly too high, most of all in the magnets Fe and FeSn, at 1.7 and 2.6 times the measured."}, "notes": ["BoltzTraP2 interpolated the bands from 473 irreducible k-points. The sums over the Fermi surface are at 300 K, without spin–orbit coupling. The plasma frequency is Drude's, unscreened. All electrons are taken to have one mean free path λ, which isn't calculated. Correlations that make electrons heavier are left out.", "These are the figures of the magnetic order that is given, and can change much with that order.", "The remaining notes are on the crystal's structure and ground state.", "The crystal's structure is within 0.1 Å of space group C2/m.", "r²SCAN can give a metal moments that are too large, or that the real one lacks, and can choose the wrong order."], "caution": "The crystal's structure or ground state is in some doubt; see the notes after the results.", "values": {"plasma_frequency_eV": 1.9, "rms_fermi_velocity_1e5_m_per_s": 2.45, "resistivity_times_mean_free_path_1e-16_ohm_m2": 36.7, "lowest_plasma_frequency_eV": 1.12, "highest_plasma_frequency_eV": 2.46, "resistivity_times_mean_free_path_along_best_axis_1e-16_ohm_m2": 23.5, "resistivity_times_mean_free_path_along_worst_axis_1e-16_ohm_m2": 79.9, "spin_polarisation_of_current_percent": 61}, "structure": {"cell": {"a": 10.265, "b": 3.516, "c": 6.809, "beta": 91.47}, "sites": [["Y", "2a", 0, 0, 0], ["Y", "2a", 0.0871, 0, 0.4952], ["Mn", "2a", 0.3626, 0, 0.3123], ["Mn", "2a", 0.3716, 0, 0.6831], ["Mn", "2a", 0.7202, 0, 0.8147], ["Mn", "2a", 0.7208, 0, 0.1841], ["B", "2a", 0.2783, 0, 0.9645], ["B", "2a", 0.8153, 0, 0.5257], ["C", "2a", 0.5398, 0, 0.2498], ["C", "2a", 0.5452, 0, 0.7484]], "relaxed_in": "r²SCAN", "starting_structure": "a calculated one from the Alexandria database"}, "ground_state": {"method": "r²SCAN", "program": "dft", "energy_above_hull_meV_per_atom": 54, "magnetic_order": "ferrimagnetic"}, "notes_on_the_results": {"notes": ["The plasma frequency is 2.46 eV along b, 1.88 at 9° from the normal to the bc plane and 1.12 at 9° from c, with a root mean square of 1.90.", "The resistivity times λ is 23.5 × 10⁻¹⁶ Ω m² along b, 37.5 at 13° from the normal to the bc plane and 79.9 at 13° from c, with a harmonic mean of 36.7.", "The mean plasma frequency is 1.70 eV for the majority spin and 0.84 eV for the minority spin, which add in squares. In these sums the two spins have 0.15 and 0.13 states per eV and atom, with root-mean-square velocities of 3.04 and 1.56 × 10⁵ m/s. With one relaxation time, the current's spin polarisation is 61%, in favour of the majority spin.", "The remaining notes are on the crystal's structure and ground state.", "The crystal's relaxation began in space group Cmcm with 10 atoms in the primitive cell, and didn't keep that symmetry.", "Against the structure on which the magnetic orders were first compared, the lowest one's relaxation strains the crystal by up to 1.6% and shifts atoms by up to 0.23 Å."]}, "run_times": {"this_property": ["r²SCAN single point with band energies, 3 runs (10 atoms, 800 k-points, spin-polarised): from 38 s (bands at 168 k-points) to 47 s (bands at 473 k-points) on 16 vCPUs (AMD EPYC), summing to 2.1 min.", "BoltzTraP2, band interpolation and Boltzmann transport, 2 runs (10 atoms): 4 s (9 bands, 168 irreducible k-points) and 4 s (8 bands, 473 irreducible k-points) on 4 vCPUs (AMD EPYC).", "Together these used 35 vCPU-minutes."]}}